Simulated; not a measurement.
{"formula": "Na4SnO3", "space_group": "Cc", "property": "infrared spectrum", "method": {"name": "r²SCAN, from the harmonic vibrations at Γ and the Born charges", "program": "dft", "known_error": "In our tests of r²SCAN on 200 measured infrared and Raman lines of 41 crystals, half of the frequencies were within 1.6% and nine in ten within 7%, soft ones worst, but no intensity was compared with a measurement."}, "notes": ["By symmetry, the optical modes are 22A′ + 23A″, seen in both Raman and infrared spectra.", "Only a few kinds of bond are examined in naming a mode's motion, so it may also stretch others.", "The lines are at their harmonic, transverse frequencies. Stability away from Γ wasn't calculated. Intensities are areas, averaged over directions and for a mole of the formula as it's written. A relative one has the largest as 100. Brackets give the direction of the field that is absorbed. Only the main shares of the kinetic energy are given.", "The values leave out spin–orbit coupling.", "The remaining notes are on the crystal's structure and ground state.", "The gap in r²SCAN is typically 20 to 30% too narrow, by our tests."], "values": {"infrared_active_lines": 45, "strongest_line_cm-1": 512, "its_intensity_km_per_mol": 558, "total_intensity_km_per_mol": 2783, "highest_polar_longitudinal_frequency_cm-1": 610, "lines": [{"frequency_cm-1": 82, "symmetry": "A′ (⊥ b)", "relative_intensity": 1, "raman_active": true, "kinetic_energy": "Na 92%"}, {"frequency_cm-1": 83, "symmetry": "A″ (∥ b)", "relative_intensity": 0, "raman_active": true, "kinetic_energy": "Sn 65%, Na 19%, O 17%", "motion": "shifts SnO₃ groups"}, {"frequency_cm-1": 88, "symmetry": "A″ (∥ b)", "relative_intensity": 0, "raman_active": true, "kinetic_energy": "Sn 76%", "motion": "shifts SnO₃ groups"}, {"frequency_cm-1": 101, "symmetry": "A′ (⊥ b)", "relative_intensity": 1, "raman_active": true, "kinetic_energy": "Sn 61%, Na 27%", "motion": "shifts SnO₃ groups"}, {"frequency_cm-1": 109, "symmetry": "A″ (∥ b)", "relative_intensity": 2, "raman_active": true, "kinetic_energy": "Na 83%"}, {"frequency_cm-1": 112, "symmetry": "A′ (⊥ b)", "relative_intensity": 8, "raman_active": true, "kinetic_energy": "Na 66%, O 24%"}, {"frequency_cm-1": 127, "symmetry": "A′ (⊥ b)", "relative_intensity": 2, "raman_active": true, "kinetic_energy": "Na 44%, O 30%, Sn 26%"}, {"frequency_cm-1": 127, "symmetry": "A″ (∥ b)", "relative_intensity": 6, "raman_active": true, "kinetic_energy": "Na 82%"}, {"frequency_cm-1": 134, "symmetry": "A′ (⊥ b)", "relative_intensity": 8, "raman_active": true, "kinetic_energy": "Na 87%"}, {"frequency_cm-1": 143, "symmetry": "A″ (∥ b)", "relative_intensity": 6, "raman_active": true, "kinetic_energy": "Na 85%"}, {"frequency_cm-1": 158, "symmetry": "A″ (∥ b)", "relative_intensity": 0, "raman_active": true, "kinetic_energy": "Na 70%, O 20%"}, {"frequency_cm-1": 159, "symmetry": "A′ (⊥ b)", "relative_intensity": 12, "raman_active": true, "kinetic_energy": "Na 78%, Sn 17%"}, {"frequency_cm-1": 161, "symmetry": "A″ (∥ b)", "relative_intensity": 0, "raman_active": true, "kinetic_energy": "Na 91%"}, {"frequency_cm-1": 165, "symmetry": "A′ (⊥ b)", "relative_intensity": 3, "raman_active": true, "kinetic_energy": "Na 82%"}, {"frequency_cm-1": 172, "symmetry": "A′ (⊥ b)", "relative_intensity": 3, "raman_active": true, "kinetic_energy": "Na 61%, Sn 25%"}, {"frequency_cm-1": 175, "symmetry": "A″ (∥ b)", "relative_intensity": 0, "raman_active": true, "kinetic_energy": "Na 67%, O 24%"}, {"frequency_cm-1": 183, "symmetry": "A′ (⊥ b)", "relative_intensity": 0, "raman_active": true, "kinetic_energy": "Na 75%, O 25%"}, {"frequency_cm-1": 189, "symmetry": "A″ (∥ b)", "relative_intensity": 2, "raman_active": true, "kinetic_energy": "Na 79%, O 20%"}, {"frequency_cm-1": 190, "symmetry": "A′ (⊥ b)", "relative_intensity": 0, "raman_active": true, "kinetic_energy": "Na 89%"}, {"frequency_cm-1": 195, "symmetry": "A″ (∥ b)", "relative_intensity": 0, "raman_active": true, "kinetic_energy": "Na 72%, O 19%"}, {"frequency_cm-1": 221, "symmetry": "A″ (∥ b)", "relative_intensity": 0, "raman_active": true, "kinetic_energy": "O 56%, Na 42%"}, {"frequency_cm-1": 224, "symmetry": "A″ (∥ b)", "relative_intensity": 3, "raman_active": true, "kinetic_energy": "Na 78%, O 18%"}, {"frequency_cm-1": 225, "symmetry": "A′ (⊥ b)", "relative_intensity": 0, "raman_active": true, "kinetic_energy": "Na 81%, O 15%"}, {"frequency_cm-1": 234, "symmetry": "A′ (⊥ b)", "relative_intensity": 6, "raman_active": true, "kinetic_energy": "Na 80%, O 17%"}, {"frequency_cm-1": 243, "symmetry": "A′ (⊥ b)", "relative_intensity": 2, "raman_active": true, "kinetic_energy": "Na 75%, O 21%"}, {"frequency_cm-1": 247, "symmetry": "A″ (∥ b)", "relative_intensity": 2, "raman_active": true, "kinetic_energy": "Na 78%, O 17%"}, {"frequency_cm-1": 250, "symmetry": "A″ (∥ b)", "relative_intensity": 1, "raman_active": true, "kinetic_energy": "Na 84%"}, {"frequency_cm-1": 264, "symmetry": "A″ (∥ b)", "relative_intensity": 0, "raman_active": true, "kinetic_energy": "Na 95%"}, {"frequency_cm-1": 265, "symmetry": "A′ (⊥ b)", "relative_intensity": 19, "raman_active": true, "kinetic_energy": "Na 63%, O 37%"}, {"frequency_cm-1": 273, "symmetry": "A′ (⊥ b)", "relative_intensity": 7, "raman_active": true, "kinetic_energy": "O 57%, Na 41%"}, {"frequency_cm-1": 295, "symmetry": "A″ (∥ b)", "relative_intensity": 6, "raman_active": true, "kinetic_energy": "O 67%, Na 32%"}, {"frequency_cm-1": 311, "symmetry": "A′ (⊥ b)", "relative_intensity": 16, "raman_active": true, "kinetic_energy": "O 86%", "motion": "bends SnO₃ groups"}, {"frequency_cm-1": 330, "symmetry": "A″ (∥ b)", "relative_intensity": 0, "raman_active": true, "kinetic_energy": "O 81%, Na 19%", "motion": "bends SnO₃ groups"}, {"frequency_cm-1": 334, "symmetry": "A′ (⊥ b)", "relative_intensity": 37, "raman_active": true, "kinetic_energy": "O 63%, Na 36%"}, {"frequency_cm-1": 341, "symmetry": "A″ (∥ b)", "relative_intensity": 1, "raman_active": true, "kinetic_energy": "O 72%, Na 25%"}, {"frequency_cm-1": 355, "symmetry": "A″ (∥ b)", "relative_intensity": 43, "raman_active": true, "kinetic_energy": "O 64%, Na 29%", "motion": "bends SnO₃ groups"}, {"frequency_cm-1": 357, "symmetry": "A′ (⊥ b)", "relative_intensity": 8, "raman_active": true, "kinetic_energy": "O 69%, Na 29%", "motion": "bends SnO₃ groups"}, {"frequency_cm-1": 389, "symmetry": "A″ (∥ b)", "relative_intensity": 26, "raman_active": true, "kinetic_energy": "O 77%, Na 21%", "motion": "bends SnO₃ groups"}, {"frequency_cm-1": 403, "symmetry": "A′ (⊥ b)", "relative_intensity": 13, "raman_active": true, "kinetic_energy": "O 86%", "motion": "bends SnO₃ groups"}, {"frequency_cm-1": 511, "symmetry": "A″ (∥ b)", "relative_intensity": 22, "raman_active": true, "kinetic_energy": "O 89%", "motion": "stretches Sn–O antisymmetrically"}, {"frequency_cm-1": 512, "symmetry": "A′ (⊥ b)", "relative_intensity": 100, "raman_active": true, "kinetic_energy": "O 87%", "motion": "stretches Sn–O antisymmetrically"}, {"frequency_cm-1": 531, "symmetry": "A″ (∥ b)", "relative_intensity": 25, "raman_active": true, "kinetic_energy": "O 90%", "motion": "stretches Sn–O antisymmetrically"}, {"frequency_cm-1": 541, "symmetry": "A′ (⊥ b)", "relative_intensity": 79, "raman_active": true, "kinetic_energy": "O 91%", "motion": "stretches Sn–O antisymmetrically"}, {"frequency_cm-1": 587, "symmetry": "A″ (∥ b)", "relative_intensity": 16, "raman_active": true, "kinetic_energy": "O 94%", "motion": "stretches Sn–O symmetrically"}, {"frequency_cm-1": 597, "symmetry": "A′ (⊥ b)", "relative_intensity": 6, "raman_active": true, "kinetic_energy": "O 93%", "motion": "stretches Sn–O symmetrically"}]}, "structure": {"cell": {"a": 5.785, "b": 16.627, "c": 5.852, "beta": 110.08}, "sites": [["Na", "4a", 0, 0.0338, 0], ["Na", "4a", 0.017, 0.4565, 0.0328], ["Na", "4a", 0.0184, 0.2467, 0.0049], ["Na", "4a", 0.4681, 0.3591, 0.0601], ["Sn", "4a", 0.0209, 0.3574, 0.5039], ["O", "4a", 0.222, 0.3396, 0.283], ["O", "4a", 0.2541, 0.4343, 0.7408], ["O", "4a", 0.2773, 0.0623, 0.7907]], "relaxed_in": "r²SCAN", "starting_structure": "a calculated one from the Materials Project"}, "ground_state": {"method": "r²SCAN", "program": "dft", "energy_above_hull_meV_per_atom": 0, "magnetic_order": "none"}, "notes_on_the_results": {"notes": ["The Born charges, as means over directions and each element's atoms, are 1.04 for Na, 1.35 for Sn and −1.84 for O. A line's dipole needn't follow from the mean Born charges, since their principal values run from 0.68 to 1.31 for Na and from −2.91 to −1.22 for O."]}, "run_times": {"this_property": ["r²SCAN DFPT Γ-point phonons, permittivity and Born charges with their ground state (16 atoms, 60 k-points, further k-points of its own for the field's response): 64 s on 16 vCPUs (AMD EPYC)."]}}